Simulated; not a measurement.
{"formula": "Li3YPu2Te6", "space_group": "C2/m", "property": "band gap", "method": {"name": "HSE06, without phonons or spin–orbit coupling", "program": "dft", "known_error": "We have no test on such magnets, and in our tests on four magnetic dioxides of actinides HSE06 missed the measured gap by 0.3 eV on average."}, "notes": ["Whether the gap is direct is judged in the zone of the magnetic cell, which is twice as large as the crystal's primitive cell and folds its bands.", "Spin–orbit coupling, which is left out, splits a partly filled f shell, and may change this gap markedly.", "The remaining notes are on the crystal's structure and ground state.", "A partly filled 5f shell has several states in r²SCAN, and a calculation can end in one that is up to 0.1 eV per atom above the lowest, with another gap and another ranking of the magnetic orders.", "r²SCAN+rVV10 can choose the wrong magnetic order, or give one to a crystal that really has none."], "caution": "The crystal's structure or ground state is in some doubt; see the notes after the results.", "values": {"band_gap_eV": 1.57, "gap_type": "indirect, but nearly direct", "least_direct_gap_eV": 1.59, "band_gap_with_spin_orbit_eV": null}, "structure": {"cell": {"a": 7.645, "b": 13.158, "c": 7.419, "beta": 109.71}, "sites": [["Li", "2a", 0, 0, 0], ["Li", "4g", 0, 0.3339, 0], ["Y", "2d", 0, 0.5, 0.5], ["Pu", "4h", 0, 0.1669, 0.5], ["Te", "4i", 0.2566, 0, 0.7567], ["Te", "8j", 0.2512, 0.1641, 0.242]], "relaxed_in": "r²SCAN+rVV10", "starting_structure": "a calculated one from the Alexandria database"}, "ground_state": {"method": "r²SCAN+rVV10", "program": "dft", "energy_above_hull_meV_per_atom": 5, "band_gap_eV": 0.6, "band_gap_with_spin_orbit_eV": 0.58, "magnetic_order": "antiferromagnetic", "kind_of_order_is_decided_in_this_method": false}, "notes_on_the_results": {"notes": ["HSE06 with spin–orbit coupling isn't set up here for magnets. The change that the coupling makes in r²SCAN+rVV10 would leave a gap of 1.55 eV, but what it does to this partly filled shell there needn't hold in HSE06.", "The remaining notes are on the crystal's structure and ground state.", "The ground state's moments on plutonium are the spins alone, without the orbital moments that spin–orbit coupling brings. The real moments on plutonium, and their order, may be quite different, or they may vanish.", "In its magnetic order, a distortion strains the crystal by up to 0.3%, which is averaged out in the structure that is given.", "The ground state's band edges weren't searched for again with spin–orbit coupling, so its gap with that may be too wide."]}, "run_times": {"this_property": ["HSE06 single point with band energies, 2 runs (24 atoms, 12 k-points, bands at 6 k-points, spin-polarised): 70 min to 1.8 h each on 32 vCPUs (Intel Xeon).", "PBEsol+U single point, 2 runs (24 atoms, 4 k-points, spin-polarised): 30 s to 6.6 min each on 4 vCPUs (Intel Xeon).", "PBEsol+U search for the lowest filling of the orbitals (24 atoms, 4 k-points, spin-polarised, light settings): 12 min on 4 vCPUs (Intel Xeon).", "Together these used 96 vCPU-hours."]}}